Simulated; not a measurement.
{"formula": "SrLaAgS3", "space_group": "Pnma", "property": "spin–orbit splittings at the band edges", "method": {"name": "r²SCAN with spin–orbit coupling", "program": "dft", "known_error": "In our tests on 11 semiconductors with no atom heavier than tellurium, r²SCAN's split-off energies were typically 5% under the measured ones (in Carrier and Wei, arXiv:cond-mat/0403409), while its gaps are usually too narrow, and its spin splittings have had only one test against measurement (Sakano et al., arXiv:1205.3005)."}, "notes": ["The bands, and so the gap, were made self-consistent with spin–orbit coupling, with no atom moved.", "The crystal has an inversion, which with time reversal keeps every level twofold, so no band's spins are split.", "Coordinates of k are in the reciprocal axes of the conventional cell.", "The remaining notes are on the crystal's structure and ground state.", "r²SCAN puts Cu's and Ag's filled d levels too high, so such a compound's gap is typically 0.6 to 1.1 eV too narrow, and can close."], "structure": {"cell": {"a": 11.427, "b": 4.259, "c": 11.86}, "sites": [["Ag", "4c", 0.2463, 0.25, 0.2164], ["Sr", "4c", 0.3219, 0.25, 0.4969], ["La", "4c", 0.4902, 0.25, 0.8165], ["S", "4c", 0.0428, 0.25, 0.1404], ["S", "4c", 0.2211, 0.25, 0.822], ["S", "4c", 0.3954, 0.25, 0.0588]], "relaxed_in": "r²SCAN", "starting_structure": "a calculated one from the Open Quantum Materials Database"}, "values": {"r²SCAN_gap_without_the_coupling_eV": 2.03, "r²SCAN_gap_with_the_coupling_eV": 2.03, "valence_top_at": "Γ", "conduction_bottom_at": "near k = (0, 0, 0.29)", "valence_spin_splitting_meV": 0, "valence_spin_splitting_coefficient_α_eV_Å": 0, "conduction_spin_splitting_meV": 0, "conduction_spin_splitting_coefficient_α_eV_Å": 0}, "ground_state": {"method": "r²SCAN", "program": "dft", "energy_above_hull_meV_per_atom": 34, "magnetic_order": "none"}, "notes_on_the_results": {"notes": ["Without the coupling, neither edge is a threefold level that lies clear of the other bands, so no split-off energy is given."]}, "run_times": {"this_property": ["r²SCAN+SOC single point with band energies (24 atoms, 20 k-points, with a search for the band edges over many further k-points): 19 s on 16 vCPUs (AMD EPYC)."]}}